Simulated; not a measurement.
{"formula": "SrYMg6", "space_group": "Amm2", "property": "plasma frequency and Fermi velocity", "method": {"name": "r²SCAN", "program": "The DFT code and BoltzTraP2 26.3.1", "known_error": "In our tests on 28 metals, its plasma frequencies missed the measured ones by 13% in the median and were mostly too high, most of all in the magnets Fe and FeSn, at 1.7 and 2.6 times the measured."}, "notes": ["BoltzTraP2 interpolated the bands from 1090 irreducible k-points. The sums over the Fermi surface are at 300 K, without spin–orbit coupling. The plasma frequency is Drude's, unscreened. All electrons are taken to have one mean free path λ, which isn't calculated. Correlations that make electrons heavier are left out."], "caution": "The crystal's structure or ground state is in some doubt; see the notes after the results.", "values": {"plasma_frequency_eV": 3.96, "rms_fermi_velocity_1e5_m_per_s": 4.86, "resistivity_times_mean_free_path_1e-16_ohm_m2": 16.2, "lowest_plasma_frequency_eV": 3.88, "highest_plasma_frequency_eV": 4.03, "resistivity_times_mean_free_path_along_best_axis_1e-16_ohm_m2": 15.9, "resistivity_times_mean_free_path_along_worst_axis_1e-16_ohm_m2": 16.3}, "structure": {"cell": {"a": 5.251, "b": 7.052, "c": 11.745}, "sites": [["Sr", "2a", 0, 0, 0], ["Y", "2b", 0.5, 0, 0.3121], ["Mg", "2a", 0, 0, 0.4879], ["Mg", "2b", 0.5, 0, 0.8118], ["Mg", "4d", 0, 0.2325, 0.7417], ["Mg", "4e", 0.5, 0.2212, 0.5727]], "relaxed_in": "r²SCAN", "starting_structure": "a calculated one from the Materials Project"}, "ground_state": {"method": "r²SCAN", "program": "dft", "energy_above_hull_meV_per_atom": 67, "magnetic_order": "none"}, "notes_on_the_results": {"notes": ["The plasma frequency is 4.03 eV along c, 3.96 along b and 3.88 along a, with a root mean square of 3.96. On their own k-mesh, these sums have 0.69 states per eV and atom at the Fermi level.", "The resistivity times λ is 15.9 × 10⁻¹⁶ Ω m² along b, 16.3 along c and 16.3 along a, with a harmonic mean of 16.2.", "The remaining notes are on the crystal's structure and ground state.", "Learned potentials relaxed some other structures of this formula and put them higher, and DFT didn't calculate them, so one may still be lower."]}, "run_times": {"this_property": ["r²SCAN single point with band energies (8 atoms, 240 k-points, bands at 64 k-points): 19 s on 4 vCPUs (AMD EPYC).", "r²SCAN single point with band energies, 6 runs (8 atoms, 240 k-points): from 11 s (bands at 320 k-points) to 30 s (bands at 1,090 k-points) on 16 vCPUs (AMD EPYC), summing to 1.9 min.", "BoltzTraP2, band interpolation and Boltzmann transport, 4 runs (8 atoms, 7 bands): from 4 s (64 irreducible k-points) to 9 s (1,090 irreducible k-points) on 4 vCPUs (AMD EPYC), summing to 23 s.", "Together these used 34 vCPU-minutes."]}}